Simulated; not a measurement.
{"material": "amorphous Hf₇₄Y₁₅Si₁₁ oxide", "nominal_atomic_percent": {"Hf": 25.3, "O": 65.81, "Si": 3.76, "Y": 5.13}, "how_its_cells_were_made": "The learned potential PET-MAD-S 1.6 cooled 6 melts of about 100 atoms (starting temperature 4300 to 4500 K) at 95 to 99 K/ps, with its pressure corrected to DFT's, to 45% of their starting temperature, and then to 300 K in a few ps. VASP, in r²SCAN+rVV10 without spin, then relaxed each glass's atoms and volume at 0 K. Springs kept the hot anions from pairing. So fast a quench leaves more disorder than a real glass has, and the composition may really crystallise or unmix.", "cell": "Number 6 of 6. One cell's values scatter about the glass's.", "atoms_in_the_cell": {"Hf": 26, "O": 66, "Si": 4, "Y": 4}, "structure": {"method": "A learned potential's quench, last relaxed in r²SCAN+rVV10 by our DFT code.", "cubic_cell_side_angstrom": 10.631, "positions_angstrom": {"Hf": [[1.17, 10.09, 5.0], [1.53, 6.8, 2.78], [8.71, 8.45, 7.06], [5.43, 2.02, 5.47], [6.53, 6.13, 7.08], [0.14, 10.54, 8.16], [7.18, 8.53, 10.1], [7.28, 2.1, 2.53], [4.38, 8.78, 5.04], [9.37, 1.74, 5.57], [2.36, 2.42, 9.99], [9.57, 9.13, 2.91], [5.76, 9.8, 2.31], [4.25, 3.69, 7.8], [3.65, 1.37, 2.85], [7.52, 1.16, 7.92], [10.15, 4.47, 3.84], [6.48, 4.56, 10.33], [0.03, 8.57, 0.14], [9.39, 2.58, 10.24], [5.69, 1.39, 10.43], [0.11, 1.51, 2.43], [1.93, 3.0, 5.49], [1.15, 5.42, 9.2], [9.04, 6.05, 1.12], [9.32, 4.6, 7.29]], "O": [[5.57, 1.81, 7.62], [10.43, 6.57, 10.25], [4.18, 8.63, 8.78], [0.61, 5.97, 4.46], [8.59, 8.59, 0.96], [2.68, 9.3, 6.13], [8.89, 2.58, 7.39], [1.31, 9.43, 9.5], [9.42, 0.83, 9.26], [6.4, 3.66, 3.8], [9.11, 2.54, 3.66], [2.33, 3.78, 8.44], [3.75, 2.86, 4.26], [0.07, 5.07, 2.02], [9.01, 1.78, 1.41], [10.31, 7.46, 2.05], [3.41, 2.15, 6.63], [2.96, 5.24, 2.6], [4.92, 5.8, 8.58], [3.38, 2.83, 1.39], [8.43, 4.26, 0.42], [1.9, 0.7, 3.53], [10.02, 0.2, 4.09], [10.32, 4.01, 9.12], [5.53, 8.68, 0.67], [3.77, 0.88, 9.69], [1.57, 1.21, 8.6], [4.9, 5.16, 0.89], [1.97, 7.9, 1.04], [7.36, 4.77, 8.31], [2.49, 6.75, 8.27], [0.83, 8.54, 3.87], [10.62, 3.55, 5.84], [8.79, 8.02, 4.54], [5.41, 4.14, 6.25], [7.34, 1.54, 5.67], [8.53, 6.48, 6.78], [0.1, 10.18, 1.57], [0.3, 5.8, 7.42], [7.37, 2.39, 9.59], [8.91, 10.59, 6.88], [2.32, 4.67, 0.1], [5.63, 1.18, 3.46], [3.96, 9.78, 3.35], [7.62, 9.89, 3.41], [4.83, 0.04, 5.74], [4.81, 3.26, 9.66], [2.71, 4.76, 5.94], [3.12, 7.21, 4.31], [1.01, 3.02, 3.59], [6.96, 7.77, 8.26], [6.26, 2.96, 1.13], [5.94, 8.18, 3.69], [6.86, 0.5, 1.26], [6.41, 6.05, 4.93], [8.28, 5.41, 3.02], [6.85, 8.83, 5.99], [8.45, 4.42, 5.32], [0.74, 2.17, 0.54], [0.68, 1.05, 6.22], [6.59, 10.47, 9.26], [0.14, 8.88, 6.63], [4.35, 0.35, 1.25], [4.57, 7.2, 6.58], [7.27, 6.48, 0.06], [9.3, 8.84, 9.01]], "Si": [[7.31, 8.64, 4.47], [7.34, 4.91, 4.26], [4.05, 7.15, 8.15], [3.47, 4.51, 1.24]], "Y": [[4.27, 5.21, 4.46], [3.69, 0.17, 7.64], [1.56, 7.02, 6.13], [3.34, 9.27, 0.08]]}}, "density": {"method": "The volume that VASP's r²SCAN+rVV10 gave after the learned potential's quench.", "known_error": "It was 4% from the measured density (root mean square) in 45 oxide glasses and dense films.", "g_per_cm3": 8.52}, "thermal_conductivity": {"method": "Calculated by the harmonic theory of Allen and Feldman, in r²SCAN+rVV10 without spin, by our plane-wave PAW DFT code. That relaxed the cell's atoms again at its volume, to 0.003 eV/Å, and found its force constants by perturbation theory, at 500 eV and Γ. They were interpolated to 4×4×4 wavevectors, with the long-ranged forces of the Born charges. A mode's diffusivity sums its couplings to the others by the heat flux, and we gave that sum's delta function a Gaussian's standard deviation of 1.2 meV, which is four spacings of the lower half of the modes. The modes have Bose–Einstein statistics, and the structure is frozen at every temperature. Anharmonicity, the long free paths of sound waves, any electrons' heat and a film's interfaces are left out.", "known_error": "It usually reads low, and it failed its check on films. For about 55 bulk oxide glasses at room temperature, it gave a median 0.8 of the measured value, and 0.65 to 1.1 for eight in ten. About a quarter of those were measured as diffusivities, which we multiplied by our own heat capacities. For 19 oxide and nitride films the median was 0.8 too, but that range was 0.5 to 1.6, and it predicted the changes between one laboratory's films no better than assuming none. In–Zn and In–Ga–Zn oxides read 0.45 to 0.75, and no oxide of Hf or Zr could be checked. Other temperatures are nearly unchecked, and the cold values can be much lower still, as Si₃N₄'s was at 100 K.", "at_300_k_w_per_m_k": 0.865, "along_x_y_and_z_at_300_k_w_per_m_k": [0.866, 0.82, 0.909], "by_temperature_w_per_m_k": {"100 K": 0.41, "150 K": 0.58, "200 K": 0.708, "250 K": 0.8, "300 K": 0.865, "400 K": 0.946, "500 K": 0.991, "600 K": 1.02}}, "dielectric_response": {"method": "Perturbation theory in r²SCAN+rVV10 by our DFT code, on a shifted 2×2×2 mesh, with the ions' part from the harmonic modes at Γ. One soft mode can dominate that part in a cell.", "known_error": "These weren't themselves checked against measurements. In 356 oxide cells both constants were a median 2% above those of a method in VASP, whose static constant erred by about 25% against measured oxides. That one was 1.6 to 1.8 times too high for five of nine films with much La or Zr, and only 0.4 to 0.6 of the four highest measured constants, those of Nb₂O₅, SrTa₂O₆, LaLuO₃ and a bismuth borate.", "electronic_dielectric_constant": 4.24, "static_dielectric_constant": 22.4, "mean_born_charges_e": {"Hf": 4.98, "O": -2.41, "Si": 3.42, "Y": 3.97}}, "run_times": ["r²SCAN+rVV10 relaxation, perturbation theory with a field and Allen–Feldman sums in our DFT code (100 atoms): 712 s on 16 vCPUs (AMD EPYC)."]}